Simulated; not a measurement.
{"material": "amorphous Si₃N₄", "defect": "interstitial C", "method": "These results are calculated by density functional theory, in the hybrid HSE06 unless a key names another functional. The film is modelled by 6 periodic cells, with no surface, which were chosen from 32 for a low energy, a wide gap and few dangling bonds. First learned NEP potentials quenched them from the melt at about 20 K/ps and a chosen density, with springs against gas molecules, and the learned PET-MAD-S 1.6 annealed those. r²SCAN then aged each by keeping whichever of over 100 local disturbances lowered it, and r²SCAN+rVV10 relaxed it to zero stress. Plain r²SCAN then relaxed its atoms once more. Each site is a random hollow of a cell. The film only relaxes about the defect, and isn't melted or annealed with it, so an impurity that was there during growth may be bonded otherwise. The search can move the defect by a bond or more, and to another place at each charge. Our plane-wave PAW DFT code relaxed each charge at fixed volume and spin, first in r²SCAN (500 eV) from distorted starts and from the neighbouring charges' structures, and then in HSE06 (450 eV) from the best of those, and at some sites also from the bond that two holes make in the cell with nothing added, at Γ. Spin–orbit coupling and zero-point motion are left out. Charged cells have Kumagai and Oba's correction, and vertical levels that of Gake et al., both in our own code, with the film's dielectric constants from perturbation theory in r²SCAN, at Γ in one to three of its cells. A carrier that is trapped away from the defect gets a point charge of its own, even in a neutral cell. Where such a neutral has one pair and no spin, the defect's point charge is shifted by the dipole of the ions' moves. With a distant carrier the correction is rough, and can be off by more than the error stated below.", "known_error": "In our tests, mostly on vacancies, H and main-group guests in oxides and nitrides, a site's thermodynamic level in HSE06 moved by 0.05 eV in VASP at the same structures (root mean square), by 0.2 in a cell four times as large, and by 0.2 with 60% more starts, which moved a mean of six sites by 0.1. Most hardly moved, and a few by 1 eV or more. Those starts moved HSE06's vertical levels by 0.4 eV, and formation energies in both HSE06 and r²SCAN by 0.2, apart from two sites in Si₃N₄. Where we compared them, HSE06's gaps of such cells lay from about 1.5 eV under measured ones (SiO₂ and AlN) to about 1 over (Nb₂O₅), so whether a level near an edge is in a real film's gap isn't settled.", "check_against_measurements": "We found no measured level of an identified defect in an amorphous nitride. In HSE06, eleven vertical levels in amorphous oxides were 0.9 eV from measured absorption, photoemission and detrapping energies (root mean square), which misses our bar of 0.6, though an absorption also has the attraction that these leave out. The error in a change was 1.2 eV, against 2.1 for predicting none. HSE06's thermodynamic levels in two silicate glasses failed against redox potentials in melts: under 80% of pairs were in order, and changes were worse than predicting none. A melt compensates each charge and these cells don't, and the errors follow the defect's charge, by about 1 eV for each unit.", "definitions": "A level is the Fermi level at which two relaxed charges are equal in energy, whatever barrier lies between them. A vertical level keeps the atoms of its first charge, and has no attraction between electron and hole. Each method's edges are its own highest filled and lowest empty levels of the same cell with nothing added. They can be tail states, and they and the film's own traps can lie on the miscoordinated atoms that a fast quench leaves. U is the level at which a charge gains an electron less that at which it loses one. It is given only at sites where every carrier is on or beside the defect, and the spin on the C changes in both steps with no bond between anions made or broken, so its mean needn't be the difference of the mean levels. A carrier counts as spread if under about half of it lies in a sphere of 15 atoms' volume. So small a cell can't hold a shallow, hydrogen-like state. A state with no unpaired electron is spin-restricted. Some vertical levels' final states were also tried with two unpaired electrons, of parallel or opposed spins, and the lowest that is on or beside the defect counts. Each method has its own state of each charge, which is the lowest that it found before any correction, except that one with a spread carrier has to be 0.7 eV lower to count, and one with a carrier trapped elsewhere 0.5 eV. Charges that weren't tried can be lower, as the film itself can trap further carriers. A bond is any contact within 0.45 Å of the covalent radii's sum that no third atom bridges at over 80°. But two cations, or two anions, that have two N or O neighbours in common count as bonded only if they share a filled orbital near the gap. Formation energies have the Fermi level at the method's own valence edge, and exchange atoms with graphite. They leave out what the glass itself gained, where undoing the defect shows a gain. If the C held all the change, its formal valence would be the charge. An atom's spin or share is that in its Voronoi cell. Where a state lists contacts between the film's cations, two that have an N or O neighbour in common appear only if they share a filled orbital near the gap. A real bond can be missing from that list.", "charges_tried": ["+3", "+2", "+1", "0", "−1", "−2", "−3"], "charges_left_out_as_too_large_for_the_cell": ["+4", "−4"], "site": "4 of 6", "place_angstrom": [3.28, 6.04, 0.29], "the_host_cells_atoms_by_number_of_bonds_in_r2scan": {"N": {"2": 3, "3": 56, "4": 5}, "Si": {"4": 46, "5": 2}}, "structure_before_relaxing_made_from_the_r2scan_host": {"lattice_angstrom": [[10.895, -0.11, -0.23], [-0.111, 10.593, 0.037], [-0.231, 0.037, 10.568]], "positions_angstrom": {"N1": [8.18, 4.23, 0.93], "N2": [6.52, 0.1, 9.46], "N3": [7.82, 9.2, 4.79], "N4": [3.16, 2.53, 0.58], "N5": [0.16, 4.86, 8.09], "N6": [5.73, 0.32, 6.84], "N7": [5.23, 3.56, 2.25], "N8": [5.9, 0.13, 4.06], "N9": [1.57, 10.33, 7.78], "N10": [7.11, 6.58, 0.59], "N11": [5.29, 4.15, 7.15], "N12": [2.09, 9.65, 10.44], "N13": [7.27, 9.54, 2.02], "N14": [4.32, 7.58, 6.56], "N15": [3.23, 3.65, 5.17], "N16": [2.48, 4.24, 2.72], "N17": [7.47, 2.34, 8.16], "N18": [1.25, 0.19, 2.22], "N19": [9.86, 2.35, 6.88], "N20": [9.54, 6.27, 9.98], "N21": [8.59, 1.46, 0.4], "N22": [4.88, 6.47, 9.06], "N23": [1.02, 7.09, 6.51], "N24": [9.58, 3.28, 4.01], "N25": [4.81, 5.26, 4.49], "N26": [6.9, 1.74, 2.34], "N27": [1.92, 1.7, 6.45], "N28": [6.91, 8.38, 7.76], "N29": [8.71, 10.39, 7.96], "N30": [4.51, 9.2, 8.72], "N31": [4.66, 8.19, 0.63], "N32": [4.71, 6.1, 1.79], "N33": [8.92, 7.16, 2.11], "N34": [7.29, 5.13, 8.63], "N35": [2.18, 9.92, 4.8], "N36": [9.76, 3.53, 9.56], "N37": [10.87, 2.75, 1.55], "N38": [7.17, 5.26, 3.31], "N39": [8.37, 8.78, 10.25], "N40": [5.85, 2.62, 10.38], "N41": [7.79, 4.11, 5.99], "N42": [1.22, 1.8, 4.05], "N43": [1.27, 2.48, 8.97], "N44": [5.33, 8.03, 3.6], "N45": [9.33, 7.93, 6.5], "N46": [3.6, 4.05, 9.38], "N47": [-0.28, 8.82, 8.97], "N48": [2.66, 8.55, 2.48], "N49": [1.31, 4.8, 0.21], "N50": [10.42, 10.21, 5.78], "N51": [2.99, 6.85, 4.39], "N52": [9.47, 0.51, 3.03], "N53": [5.72, 2.46, 4.88], "N54": [2.82, 5.52, 7.28], "N55": [0.02, 5.5, 2.73], "N56": [2.38, 7.81, 8.79], "N57": [3.78, 1.49, 3.0], "N58": [8.13, 1.24, 5.53], "N59": [3.88, 1.31, 8.79], "N60": [9.49, 5.95, 4.81], "N61": [0.95, 4.51, 5.32], "N62": [0.29, 7.95, 4.06], "N63": [0.25, 8.2, 1.18], "N64": [6.75, 6.78, 5.57], "Si65": [7.53, 9.54, 8.91], "Si66": [2.08, 3.61, 10.06], "Si67": [6.29, 0.96, 5.51], "Si68": [5.5, 5.11, 2.94], "Si69": [5.27, 7.87, 7.98], "Si70": [10.62, 7.15, 2.35], "Si71": [8.03, 5.71, 1.96], "Si72": [4.94, 7.01, 5.02], "Si73": [5.34, 6.65, 0.23], "Si74": [1.35, 0.1, 6.06], "Si75": [7.65, 8.09, 6.18], "Si76": [7.79, 5.53, 4.99], "Si77": [4.2, 5.05, 8.19], "Si78": [5.13, 0.16, 8.33], "Si79": [10.46, 7.28, 5.35], "Si80": [6.63, 3.06, 1.33], "Si81": [-0.21, 3.17, 8.38], "Si82": [4.85, 3.74, 5.55], "Si83": [8.1, 0.59, 1.91], "Si84": [1.75, 2.88, 5.28], "Si85": [2.38, 0.58, 3.5], "Si86": [2.02, 8.28, 4.08], "Si87": [7.11, 1.65, 9.69], "Si88": [3.44, 8.7, 9.91], "Si89": [10.62, 5.05, 9.49], "Si90": [6.99, 3.97, 7.55], "Si91": [8.9, 2.9, 5.45], "Si92": [9.89, 9.35, 7.28], "Si93": [9.53, 2.9, 0.5], "Si94": [7.93, 5.56, 10.0], "Si95": [7.91, 8.21, 1.15], "Si96": [9.12, -0.08, 4.68], "Si97": [0.98, 4.37, 1.87], "Si98": [1.35, 9.15, 8.96], "Si99": [4.19, 7.75, 2.26], "Si100": [2.68, 7.22, 7.19], "Si101": [3.54, 2.98, 2.14], "Si102": [11.0, 1.32, 2.58], "Si103": [2.93, 5.1, 4.26], "Si104": [5.48, 1.63, 3.37], "Si105": [6.51, 9.3, 3.63], "Si106": [1.56, 9.36, 1.39], "Si107": [1.18, 5.39, 6.84], "Si108": [2.27, 1.35, 8.1], "Si109": [10.42, 4.69, 4.07], "Si110": [8.53, 1.32, 7.27], "Si111": [9.9, 7.98, 10.1], "Si112": [4.21, 2.55, 9.93], "C113": [3.28, 6.04, 0.29]}}, "gap_in_hse06_ev": 4.14, "gap_in_r2scan_ev": 3.26, "levels": [{"charges": "+3/+2", "above_valence_edge_in_hse06_ev": null, "below_conduction_edge_in_hse06_ev": null, "notes_on_hse06": ["Here there is no value, as our model of point charges can't reliably place the carriers of charge +3."]}, {"charges": "+2/+1", "above_valence_edge_in_hse06_ev": 1.71, "below_conduction_edge_in_hse06_ev": 2.42, "above_valence_edge_in_r2scan_ev": 1.07, "notes_on_hse06": ["Here a carrier lies mainly on the film's atoms beyond the defect's first neighbours at charge +1, in a trap that the film has anyway or that the defect made."]}, {"charges": "+1/0", "above_valence_edge_in_hse06_ev": 1.62, "below_conduction_edge_in_hse06_ev": 2.51, "above_valence_edge_in_r2scan_ev": 1.07, "notes_on_hse06": ["Here a carrier lies mainly on the film's atoms beyond the defect's first neighbours at charge +1 and 0, in a trap that the film has anyway or that the defect made."]}, {"charges": "0/−1", "above_valence_edge_in_hse06_ev": 2.8, "below_conduction_edge_in_hse06_ev": 1.34, "above_valence_edge_in_r2scan_ev": 1.85, "notes_on_hse06": ["Here a carrier lies mainly on the film's atoms beyond the defect's first neighbours at charge 0, in a trap that the film has anyway or that the defect made."]}, {"charges": "−1/−2", "above_valence_edge_in_hse06_ev": 2.32, "below_conduction_edge_in_hse06_ev": 1.82, "above_valence_edge_in_r2scan_ev": 1.75}, {"charges": "−2/−3", "above_valence_edge_in_hse06_ev": 2.08, "below_conduction_edge_in_hse06_ev": 2.06, "above_valence_edge_in_r2scan_ev": 1.47}, {"charges": "+2/0", "above_valence_edge_in_hse06_ev": 1.67, "below_conduction_edge_in_hse06_ev": 2.47, "above_valence_edge_in_r2scan_ev": 1.07, "notes_on_hse06": ["Here a carrier lies mainly on the film's atoms beyond the defect's first neighbours at charge 0, in a trap that the film has anyway or that the defect made."]}, {"charges": "0/−2", "above_valence_edge_in_hse06_ev": 2.56, "below_conduction_edge_in_hse06_ev": 1.58, "above_valence_edge_in_r2scan_ev": 1.8, "notes_on_hse06": ["Here a carrier lies mainly on the film's atoms beyond the defect's first neighbours at charge 0, in a trap that the film has anyway or that the defect made."]}, {"charges": "−1/−3", "above_valence_edge_in_hse06_ev": 2.2, "below_conduction_edge_in_hse06_ev": 1.94, "above_valence_edge_in_r2scan_ev": 1.61}, {"charges": "0/−3", "above_valence_edge_in_hse06_ev": 2.4, "below_conduction_edge_in_hse06_ev": 1.74, "above_valence_edge_in_r2scan_ev": 1.69, "notes_on_hse06": ["Here a carrier lies mainly on the film's atoms beyond the defect's first neighbours at charge 0, in a trap that the film has anyway or that the defect made."]}], "vertical_levels": [{"from_charge": "+2", "to_charge": "+1", "above_valence_edge_in_hse06_ev": 3.15, "below_conduction_edge_in_hse06_ev": 0.99}, {"from_charge": "−1", "to_charge": "0", "above_valence_edge_in_hse06_ev": 0.07, "below_conduction_edge_in_hse06_ev": 4.06}, {"from_charge": "−1", "to_charge": "−2", "above_valence_edge_in_hse06_ev": 3.36, "below_conduction_edge_in_hse06_ev": 0.77}, {"from_charge": "−2", "to_charge": "−3", "above_valence_edge_in_hse06_ev": 4.11, "below_conduction_edge_in_hse06_ev": 0.03}, {"from_charge": "−3", "to_charge": "−2", "above_valence_edge_in_hse06_ev": 0.94, "below_conduction_edge_in_hse06_ev": 3.2}], "u_by_charge_in_hse06_ev": {"−2": -0.24}, "states_in_hse06": [{"charge": "+3", "unpaired_electrons": 1, "carriers": "some trapped elsewhere in the film", "lowest_of_the_charges_tried_at_fermi_levels": "unknown, as one charge has no reliable energy", "bonds_of_the_added_C": "N at 1.31, N at 1.34, Si at 1.95 Å", "atoms_with_most_spin": [{"atom": "N6", "spin": 0.79, "from_the_added_atom_angstrom": 6.5, "bonds": "Si at 1.68, Si at 1.70 Å"}], "unpaired_electrons_tried_in_either_method": [1], "starts": {"HSE06": 2, "r²SCAN": 19}, "largest_force_ev_per_angstrom": 0.005, "relaxed_positions_of_atoms_that_moved_over_0.15_angstrom": {"N6": [5.56, 0.32, 6.88], "N12": [2.15, 9.48, 10.42], "N14": [4.28, 7.72, 6.36], "N22": [4.93, 6.47, 8.62], "N23": [1.05, 7.11, 6.35], "N28": [6.84, 8.56, 7.62], "N30": [4.55, 9.09, 8.86], "N31": [4.13, 7.46, 0.66], "N32": [4.67, 5.97, 2.06], "N34": [6.99, 4.95, 9.05], "N36": [9.66, 3.72, 9.6], "N41": [7.81, 4.16, 6.13], "N48": [2.67, 8.8, 2.56], "N51": [2.84, 6.83, 3.99], "N54": [2.85, 5.55, 7.03], "N56": [2.34, 7.76, 8.61], "Si68": [5.57, 4.98, 3.09], "Si69": [5.23, 7.95, 7.79], "Si72": [5.18, 7.0, 5.05], "Si73": [6.06, 5.93, -0.6], "Si77": [4.12, 5.03, 7.99], "Si78": [5.06, 0.1, 8.49], "Si88": [3.38, 8.38, 9.86], "Si89": [10.83, 5.18, 9.46], "Si94": [8.39, 5.03, 9.95], "Si99": [3.89, 7.54, 2.61], "Si100": [2.69, 7.26, 7.01], "C113": [4.74, 6.28, 0.78]}}, {"charge": "+2", "unpaired_electrons": 0, "carriers": "on or beside the defect", "lowest_of_the_charges_tried_at_fermi_levels": "unknown, as one charge has no reliable energy", "formation_energy_in_r2scan_ev": 0.59, "correction_included_in_hse06_ev": 0.83, "bonds_of_the_added_C": "N at 1.31, N at 1.33, Si at 1.95 Å", "unpaired_electrons_tried_in_either_method": [0, 2], "starts": {"HSE06": 1, "r²SCAN": 28}, "largest_force_ev_per_angstrom": 0.013, "relaxed_positions_of_atoms_that_moved_over_0.15_angstrom": {"N12": [2.15, 9.49, 10.42], "N14": [4.29, 7.72, 6.37], "N22": [4.92, 6.47, 8.63], "N23": [1.06, 7.11, 6.35], "N30": [4.55, 9.11, 8.85], "N31": [4.14, 7.49, 0.66], "N32": [4.67, 6.0, 2.06], "N34": [6.99, 4.96, 9.05], "N36": [9.66, 3.73, 9.6], "N41": [7.82, 4.17, 6.14], "N48": [2.68, 8.82, 2.56], "N51": [2.84, 6.84, 3.99], "N54": [2.85, 5.55, 7.03], "N56": [2.35, 7.77, 8.61], "Si68": [5.57, 4.99, 3.08], "Si69": [5.25, 7.96, 7.8], "Si72": [5.2, 7.0, 5.06], "Si73": [6.06, 5.94, -0.6], "Si77": [4.12, 5.02, 8.0], "Si88": [3.4, 8.4, 9.85], "Si89": [10.83, 5.18, 9.46], "Si94": [8.39, 5.04, 9.94], "Si99": [3.9, 7.56, 2.62], "Si100": [2.7, 7.27, 7.01], "C113": [4.74, 6.3, 0.78]}}, {"charge": "+1", "unpaired_electrons": 1, "carriers": "some trapped elsewhere in the film", "lowest_of_the_charges_tried_at_fermi_levels": "unknown, as one charge has no reliable energy", "formation_energy_in_r2scan_ev": 1.66, "correction_included_in_hse06_ev": 0.29, "bonds_of_the_added_C": "N at 1.31, N at 1.34, Si at 1.95 Å", "atoms_with_most_spin": [{"atom": "Si80", "spin": 0.44, "from_the_added_atom_angstrom": 3.7, "bonds": "N at 1.69, N at 1.71, N at 1.75 Å"}, {"atom": "N1", "spin": 0.11, "from_the_added_atom_angstrom": 4.3, "bonds": "Si at 1.73, Si at 1.73, Si at 1.75 Å"}], "unpaired_electrons_tried_in_either_method": [1], "starts": {"HSE06": 2, "r²SCAN": 25}, "largest_force_ev_per_angstrom": 0.014, "relaxed_positions_of_atoms_that_moved_over_0.15_angstrom": {"N1": [8.66, 4.41, 0.92], "N5": [0.33, 4.85, 8.01], "N7": [5.08, 3.38, 2.5], "N12": [2.17, 9.47, 10.42], "N14": [4.33, 7.71, 6.38], "N20": [9.69, 6.33, 9.7], "N22": [4.94, 6.44, 8.66], "N23": [1.09, 7.11, 6.32], "N30": [4.58, 9.08, 8.87], "N31": [4.13, 7.44, 0.68], "N32": [4.69, 5.93, 2.05], "N34": [7.06, 4.97, 9.06], "N36": [9.73, 3.73, 9.52], "N41": [7.83, 4.17, 6.13], "N48": [2.68, 8.8, 2.56], "N51": [2.85, 6.81, 3.98], "N54": [2.89, 5.55, 7.02], "N56": [2.36, 7.76, 8.61], "N61": [1.05, 4.53, 5.18], "Si68": [5.59, 4.92, 3.07], "Si69": [5.28, 7.93, 7.82], "Si72": [5.23, 6.99, 5.05], "Si73": [6.11, 5.91, -0.57], "Si77": [4.14, 5.02, 8.02], "Si80": [6.42, 3.05, 1.42], "Si85": [2.35, 0.43, 3.45], "Si88": [3.41, 8.37, 9.86], "Si89": [10.9, 5.2, 9.39], "Si94": [8.52, 5.08, 9.88], "Si99": [3.91, 7.53, 2.61], "Si100": [2.73, 7.27, 7.01], "Si101": [3.44, 2.86, 2.21], "Si107": [1.23, 5.41, 6.68], "C113": [4.76, 6.26, 0.79]}}, {"charge": "0", "unpaired_electrons": 0, "carriers": "some trapped elsewhere in the film", "lowest_of_the_charges_tried_at_fermi_levels": "unknown, as one charge has no reliable energy", "formation_energy_in_r2scan_ev": 2.73, "correction_included_in_hse06_ev": 0.06, "bonds_of_the_added_C": "N at 1.30, N at 1.34, Si at 1.93 Å", "trapped_pairs": [{"what": "a pair of electrons", "mainly_on": [{"atom": "Si80", "share": 0.27, "from_the_added_atom_angstrom": 3.5, "bonds": "N at 1.73, N at 1.78, N at 1.79 Å"}, {"atom": "Si73", "share": 0.1, "from_the_added_atom_angstrom": 1.9, "bonds": "N at 1.74, N at 1.77, N at 1.86, C at 1.93 Å"}]}], "other_minima": [{"uncorrected_energy_over_this_in_hse06_ev": 0.69, "unpaired_electrons": 0, "carriers": "on or beside the defect"}], "unpaired_electrons_tried_in_either_method": [0, 2], "starts": {"HSE06": 2, "r²SCAN": 30}, "largest_force_ev_per_angstrom": 0.035, "relaxed_positions_of_atoms_that_moved_over_0.15_angstrom": {"N1": [8.74, 4.45, 0.92], "N5": [0.34, 4.83, 8.01], "N7": [5.04, 3.39, 2.51], "N12": [2.16, 9.49, 10.43], "N20": [9.72, 6.33, 9.69], "N22": [4.96, 6.36, 8.77], "N23": [1.1, 7.1, 6.34], "N26": [6.85, 1.86, 2.26], "N30": [4.6, 9.05, 8.89], "N31": [4.08, 7.49, 0.74], "N32": [4.66, 5.99, 2.11], "N34": [7.09, 4.95, 9.06], "N36": [9.75, 3.72, 9.51], "N41": [7.84, 4.17, 6.14], "N46": [3.53, 3.98, 9.25], "N48": [2.66, 8.85, 2.6], "N51": [2.83, 6.84, 3.99], "N54": [2.89, 5.54, 7.06], "N56": [2.36, 7.76, 8.64], "N61": [1.06, 4.53, 5.19], "N62": [0.18, 8.04, 4.02], "Si68": [5.59, 4.93, 3.06], "Si72": [5.24, 7.0, 5.07], "Si73": [6.08, 5.73, -0.39], "Si77": [4.15, 4.99, 8.06], "Si80": [6.35, 3.26, 1.29], "Si85": [2.36, 0.41, 3.45], "Si86": [1.88, 8.34, 4.09], "Si88": [3.41, 8.38, 9.89], "Si89": [10.91, 5.18, 9.39], "Si94": [8.54, 5.08, 9.87], "Si99": [3.9, 7.57, 2.65], "Si100": [2.75, 7.25, 7.05], "Si101": [3.42, 2.85, 2.22], "Si107": [1.25, 5.4, 6.69], "C113": [4.73, 6.32, 0.85]}}, {"charge": "−1", "unpaired_electrons": 1, "carriers": "on or beside the defect", "lowest_of_the_charges_tried_at_fermi_levels": "unknown, as one charge has no reliable energy", "formation_energy_in_r2scan_ev": 4.59, "correction_included_in_hse06_ev": 0.1, "bonds_of_the_added_C": "N at 1.41, Si at 1.80, Si at 1.81 Å", "atoms_with_most_spin": [{"atom": "C113", "spin": 0.7}], "unpaired_electrons_tried_in_either_method": [1, 3], "starts": {"HSE06": 1, "r²SCAN": 30}, "largest_force_ev_per_angstrom": 0.031, "relaxed_positions_of_atoms_that_moved_over_0.15_angstrom": {"N4": [3.24, 2.8, 0.62], "N5": [0.38, 4.75, 8.17], "N10": [6.92, 6.72, 0.78], "N14": [4.29, 7.75, 6.47], "N20": [9.67, 6.21, 9.91], "N22": [4.98, 6.54, 8.81], "N32": [4.4, 6.04, 2.15], "N36": [9.74, 3.69, 9.66], "N43": [0.97, 2.06, 9.09], "N46": [3.57, 4.09, 9.21], "N49": [1.42, 4.95, 0.37], "N54": [2.92, 5.57, 7.13], "Si66": [2.8, 4.48, 10.67], "Si69": [5.27, 7.98, 7.86], "Si71": [7.91, 5.76, 1.85], "Si73": [5.42, 6.62, -0.06], "Si81": [-0.12, 3.08, 8.44], "Si89": [10.9, 5.09, 9.53], "Si94": [8.43, 5.0, 9.76], "Si108": [2.1, 1.26, 8.18], "Si112": [4.08, 2.57, 9.86], "C113": [4.28, 5.54, 0.84]}}, {"charge": "−2", "unpaired_electrons": 0, "carriers": "on or beside the defect", "lowest_of_the_charges_tried_at_fermi_levels": "unknown, as one charge has no reliable energy", "formation_energy_in_r2scan_ev": 6.34, "correction_included_in_hse06_ev": 0.56, "bonds_of_the_added_C": "N at 1.47, Si at 1.79, Si at 1.85 Å", "other_minima": [{"uncorrected_energy_over_this_in_hse06_ev": 0.19, "unpaired_electrons": 0}, {"uncorrected_energy_over_this_in_hse06_ev": 0.53, "unpaired_electrons": 2, "carriers": "some trapped elsewhere in the film"}], "unpaired_electrons_tried_in_either_method": [0, 2], "starts": {"HSE06": 3, "r²SCAN": 35}, "largest_force_ev_per_angstrom": 0.035, "relaxed_positions_of_atoms_that_moved_over_0.15_angstrom": {"N1": [8.35, 4.38, 0.83], "N4": [3.26, 2.76, 0.67], "N5": [0.46, 4.73, 8.17], "N7": [5.06, 3.4, 2.67], "N9": [1.58, 10.18, 7.68], "N10": [6.96, 6.81, 0.77], "N14": [4.32, 7.75, 6.48], "N16": [2.41, 4.16, 2.85], "N20": [9.79, 6.25, 9.85], "N22": [4.99, 6.51, 8.83], "N25": [4.83, 5.26, 4.7], "N26": [6.8, 1.89, 2.24], "N31": [4.54, 7.93, 0.6], "N32": [4.52, 5.94, 2.17], "N36": [9.83, 3.71, 9.65], "N40": [5.68, 2.59, 10.32], "N43": [0.98, 2.02, 9.09], "N46": [3.52, 4.06, 9.22], "N49": [1.53, 5.0, 0.41], "N54": [2.95, 5.56, 7.12], "N57": [3.75, 1.35, 3.06], "N59": [3.75, 1.22, 8.8], "Si66": [2.94, 4.48, 10.75], "Si68": [5.49, 5.01, 3.16], "Si71": [7.9, 5.79, 1.81], "Si73": [5.46, 6.56, -0.03], "Si80": [6.17, 3.23, 1.28], "Si81": [-0.1, 3.08, 8.47], "Si89": [11.01, 5.1, 9.54], "Si94": [8.53, 5.06, 9.74], "Si101": [3.44, 2.86, 2.33], "Si108": [2.09, 1.24, 8.15], "Si112": [4.01, 2.53, 9.84], "C113": [4.68, 5.24, 0.88]}}, {"charge": "−3", "unpaired_electrons": 1, "carriers": "on or beside the defect", "lowest_of_the_charges_tried_at_fermi_levels": "unknown, as one charge has no reliable energy", "formation_energy_in_r2scan_ev": 7.8, "correction_included_in_hse06_ev": 1.22, "bonds_of_the_added_C": "Si at 1.78, Si at 1.81, Si at 1.89 Å", "atoms_with_most_spin": [{"atom": "C113", "spin": 0.65}], "unpaired_electrons_tried_in_either_method": [1], "starts": {"HSE06": 1, "r²SCAN": 30}, "largest_force_ev_per_angstrom": 0.019, "relaxed_positions_of_atoms_that_moved_over_0.15_angstrom": {"N1": [8.58, 4.52, 0.83], "N5": [0.29, 4.8, 8.14], "N7": [4.94, 3.38, 2.61], "N10": [7.26, 6.8, 0.43], "N12": [2.19, 9.38, 10.41], "N14": [4.53, 7.62, 6.49], "N15": [3.25, 3.79, 5.03], "N16": [2.22, 3.99, 2.83], "N20": [9.66, 6.37, 9.8], "N22": [4.94, 6.41, 8.9], "N25": [5.02, 5.32, 4.66], "N26": [6.8, 1.89, 2.32], "N30": [4.68, 9.07, 8.89], "N31": [4.53, 7.59, 0.63], "N32": [3.92, 5.93, 2.59], "N39": [8.52, 8.92, 10.27], "N40": [5.71, 2.47, 10.38], "N42": [1.14, 1.68, 4.11], "N45": [9.42, 8.05, 6.48], "N51": [2.84, 6.94, 4.79], "N53": [5.61, 2.41, 5.01], "N56": [2.49, 7.82, 8.46], "N57": [3.69, 1.33, 3.02], "N61": [0.81, 4.37, 5.46], "N64": [6.95, 6.83, 5.58], "Si72": [5.29, 7.01, 5.06], "Si73": [5.58, 6.35, 0.01], "Si74": [1.32, 0.23, 5.96], "Si80": [6.16, 3.17, 1.33], "Si83": [8.01, 0.74, 1.91], "Si88": [3.49, 8.34, 9.83], "Si92": [10.01, 9.46, 7.26], "Si94": [8.1, 5.63, 9.98], "Si98": [1.48, 9.11, 8.84], "Si99": [4.12, 7.58, 2.33], "Si100": [2.8, 7.17, 6.74], "Si101": [3.33, 2.84, 2.24], "Si103": [3.19, 5.3, 4.06], "C113": [5.87, 4.93, 1.05]}}]}